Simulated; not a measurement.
{"formula": "Fe3B7O13I", "space_group": "R3c", "property": "orbital make-up of the electronic states", "method": {"name": "r²SCAN+U (U = 2.5 eV on Fe), with Löwdin's projections of the states", "program": "our DFT code", "known_error": "In our tests on eleven compounds of Cr to Ni, VASP's U, which acts on other orbitals than our DFT code's, gave the d states 1 to 9 points more of the valence edge, in one made the lowest empty state another band's, and moved the d states' centre up by up to 0.4 eV and the anion's p down by up to 0.6 in the five where those were compared, while another choice of orbitals often changes a share by 10 to 60% of itself."}, "notes": ["Our DFT code projects the states on free atoms' orbitals, made orthogonal by Löwdin's method, and our own script averages over energy, so counts and shares are approximate.", "A shell's centre is the mean energy of the middle 80% of its filled states, over all its element's atoms, and its marks are the means around their 10% and 90% points. Its count includes its share of the bonds, so a formally empty shell has one too.", "What a shell has below the lowest energy that is counted, as in the 2s bands of N, O and F, is left out, so its count can be short.", "Energies are from the valence-band top, and states are counted down to −12 eV. A shell may have gaps between its marks, so its centre is a mean and needn't be a level. Weight in a distant band can pull a mark far out, and the centre too.", "The U lowers the filled states of the shell that it acts on and raises the empty ones, so these figures depend on its size.", "The shares of the highest filled and the lowest empty state are means over any states that are degenerate with them. Those within 0.3 eV can differ, since a flatter band nearby can outweigh that state.", "The rest of the states lies in shells that aren't named, such as most elements' outer s, or in no orbital, as between the atoms. Most metals' empty p shells aren't projected on, so their neighbours' counts and shares take in part of that weight.", "These states are calculated without spin–orbit coupling, which would split I 5p.", "The remaining notes are on the crystal's structure and ground state.", "In our tests on oxides, the gap in r²SCAN with a U missed measured ones by 0.5 eV on average, and was about as often too wide as too narrow.", "r²SCAN+U can choose the wrong magnetic order, or give one to a crystal that really has none."], "caution": "The crystal's structure or ground state is in some doubt; see the notes after the results.", "structure": {"cell": {"a": 8.674, "c": 21.238}, "sites": [["Fe", "18b", 0.0216, 0.5107, 0], ["B", "6a", 0, 0, 0.1021], ["B", "18b", 0.0038, 0.5007, 0.2515], ["B", "18b", 0.0995, 0.2022, 0.4738], ["O", "6a", 0, 0, 0.4901], ["O", "18b", 0.0018, 0.1593, 0.6061], ["O", "18b", 0.0224, 0.2217, 0.9152], ["O", "18b", 0.0294, 0.4442, 0.6904], ["O", "18b", 0.0767, 0.379, 0.1316], ["I", "6a", 0, 0, 0.2568]], "relaxed_in": "r²SCAN+U (U = 2.5 eV on Fe)", "starting_structure": "a calculated one from the Materials Project"}, "values": {"filled_shells": {"Fe 3d": {"electrons_per_atom": 6.2, "centre_eV": -3.3, "lower_mark_eV": -5.7, "upper_mark_eV": -0.3}, "B 2p": {"electrons_per_atom": 1.1, "centre_eV": -6.9, "lower_mark_eV": -9.0, "upper_mark_eV": -3.7}, "O 2p": {"electrons_per_atom": 5.0, "centre_eV": -4.7, "lower_mark_eV": -8.8, "upper_mark_eV": -1.7}, "I 5p": {"electrons_per_atom": 5.5, "centre_eV": -2.2, "lower_mark_eV": -4.4, "upper_mark_eV": -1.0}}, "shares_within_0.3_eV_of_the_valence_band_top_percent": {"Fe 3d": 85, "O 2p": 12, "I 5p": 2, "the rest": 1}, "shares_within_0.3_eV_of_the_conduction_band_bottom_percent": {"Fe 3d": 90, "O 2p": 3, "I 5p": 1, "B 2p": 1, "the rest": 6}, "shares_of_the_highest_filled_state_percent": {"Fe 3d": 83, "O 2p": 13, "I 5p": 3, "the rest": 1}, "shares_of_the_lowest_empty_state_percent": {"Fe 3d": 86, "O 2p": 2, "B 2p": 2, "I 5p": 1, "the rest": 9}}, "ground_state": {"method": "r²SCAN+U", "program": "our DFT code", "energy_above_hull_meV_per_atom": 0, "magnetic_order": "antiferromagnetic"}, "notes_on_the_results": {"notes": ["The remaining notes are on the crystal's structure and ground state.", "The electrons with a U may settle in several states, and this is the lowest that a search found in this cell."]}, "run_times": {"this_property": ["Our DFT code, r²SCAN+U single point with density of states (48 atoms, 4×4×4 k-mesh, 8×8×8 k-mesh for the density of states, spin-polarised): 16 min on 16 vCPUs (AMD EPYC)."]}}